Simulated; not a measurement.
{"formula": "HfIrSb", "space_group": "F-43m", "property": "lattice thermal conductivity", "of": {"temperature_K": 600}, "method": {"name": "the phonons' Boltzmann equation with three-phonon, four-phonon and isotope scattering, and wave-like tunnelling between branches, on forces from r²SCAN", "program": "The DFT code, phono3py 4.13 and FourPhonon 1.3, with our own scripts for the force constants", "known_error": "In our test of r²SCAN near 300 K on 44 crystals that are bonded in three dimensions, it lay typically 13% above single crystals' measured values and 50% above polycrystals', and one in ten was off by a factor of 2."}, "notes": ["The conductivity is a mean over directions, for the perfect lattice as it is at 0 K, whether or not that survives to this temperature.", "The force constants were fitted to the forces in 78 randomly displaced supercells, with Born charges found by perturbation theory with r²SCAN.", "The strongest bonds set the cubic forces' share, which says little of a loosely held atom.", "The carriers' medians are weighted by the heat that each mode carries, and that of the free path needn't be the product of the other two. These medians follow whichever modes still carry the heat, so more scattering can raise them.", "Branches are counted from the lowest at each wavevector.", "The phonons' mesh has 4,913 wavevectors, and a listed mode's share of the heat is that of all its equivalent wavevectors together. The modes nearest Γ also stand for the longer waves that the mesh misses, so their shares, and those of the lowest frequencies, depend on the mesh.", "Tunnelling between branches is in the conductivity, and is left out of the shares of the heat and of the medians.", "The grains' walls are taken to scatter every phonon.", "The crystal is taken as perfectly ordered, and any mixing of its elements on one kind of site, as in a solid solution, would usually lower the conductivity, and greatly if their masses differ widely.", "Wavevectors q are in the reciprocal axes of the conventional cell.", "The values leave out spin–orbit coupling.", "The remaining notes are on the crystal's structure and ground state.", "The gap in r²SCAN is typically 20 to 30% too narrow, by our tests.", "With spin–orbit coupling a gap in r²SCAN is usually too narrow, so it needn't be nearer the real one than the gap without."], "values": {"conductivity_W_per_m_K": 10, "isotopically_pure_conductivity_W_per_m_K": 10, "conductivity_in_100_nm_grains_W_per_m_K": 7.4, "frequency_below_which_heat_is_carried_in_100_nm_grains_cm-1": {"50%": 93, "90%": 148}, "percent_of_heat_by_the_lowest_three_branches_in_100_nm_grains": 78, "lattice_thermal_diffusivity_mm2_per_s": 5.2, "isochoric_heat_capacity_MJ_per_m3_K": 1.97, "heat_carriers": {"median_free_path_nm": 25, "median_speed_km_per_s": 2.2, "median_lifetime_ps": 11, "percent_of_heat_capacity_that_carries_half_the_heat": 5.1}, "frequency_below_which_heat_is_carried_cm-1": {"50%": 82, "90%": 143}, "percent_of_heat_by_frequency_cm-1": {"0 to 20": 4, "20 to 40": 15, "40 to 60": 12, "60 to 80": 17, "80 to 100": 17, "100 to 120": 12, "120 to 140": 12, "140 to 160": 9, "over 160": 3}, "percent_of_heat_by_branch": {"1": 26, "2": 22, "3": 34, "4": 6, "5": 6, "6": 4, "7 to 9": 1}, "modes_that_carry_the_most_heat": [{"branch": 3, "at": "q = (1/17, 1/17, 1/17)", "equivalent_wavevectors": 8, "frequency_cm-1": 25, "speed_km_per_s": 4.6, "lifetime_ps": 76, "percent_of_heat": 3.0}, {"branch": 3, "at": "q = (2/17, 0, 0)", "equivalent_wavevectors": 6, "frequency_cm-1": 28, "speed_km_per_s": 4.4, "lifetime_ps": 88, "percent_of_heat": 2.3}, {"branch": 3, "at": "q = (3/17, 1/17, 1/17)", "equivalent_wavevectors": 24, "frequency_cm-1": 46, "speed_km_per_s": 4.3, "lifetime_ps": 23, "percent_of_heat": 1.8}, {"branch": 2, "at": "q = (1/17, 1/17, 1/17)", "equivalent_wavevectors": 8, "frequency_cm-1": 13, "speed_km_per_s": 2.4, "lifetime_ps": 130, "percent_of_heat": 1.4}, {"branch": 1, "at": "q = (1/17, 1/17, 1/17)", "equivalent_wavevectors": 8, "frequency_cm-1": 13, "speed_km_per_s": 2.4, "lifetime_ps": 130, "percent_of_heat": 1.4}, {"branch": 3, "at": "q = (2/17, 2/17, 0)", "equivalent_wavevectors": 12, "frequency_cm-1": 40, "speed_km_per_s": 4.4, "lifetime_ps": 30, "percent_of_heat": 1.3}, {"branch": 1, "at": "q = (3/17, 1/17, 1/17)", "equivalent_wavevectors": 24, "frequency_cm-1": 25, "speed_km_per_s": 2.4, "lifetime_ps": 51, "percent_of_heat": 1.2}, {"branch": 3, "at": "q = (4/17, 2/17, 0)", "equivalent_wavevectors": 24, "frequency_cm-1": 62, "speed_km_per_s": 4.2, "lifetime_ps": 17, "percent_of_heat": 1.1}], "heat_capacity_weighted_anharmonic_linewidth_percent_of_frequency": 0.62, "cubic_forces_at_classical_thermal_displacements_percent_of_harmonic": 17, "four_phonon_percent_of_heat_carrying_phonons_scattering": 12, "tunnelling_percent_of_conductivity": 1}, "structure": {"cell": {"a": 6.299}, "sites": [["Hf", "4a", 0, 0, 0], ["Ir", "4c", 0.25, 0.25, 0.25], ["Sb", "4b", 0.5, 0.5, 0.5]], "relaxed_in": "r²SCAN", "starting_structure": "a calculated one from the Open Quantum Materials Database"}, "ground_state": {"method": "r²SCAN", "program": "dft", "energy_above_hull_meV_per_atom": 0, "magnetic_order": "none"}, "notes_on_the_results": {"notes": ["The conductivity would be 18% higher without four-phonon scattering, and unchanged in the relaxation-time approximation.", "Our own correction for the longest sound waves, which phono3py's mesh samples poorly, gives 5% of the conductivity.", "By the fitted force constants, the lowest optical mode at Γ is 163 cm⁻¹, with 64% of its kinetic energy on Hf, 20% on Ir and 17% on Sb; and the lowest mode of the waves that double the cell, at L, is 85 cm⁻¹, moving the atoms mostly across the wavevector, with 57% of its kinetic energy on Ir, 28% on Hf and 15% on Sb. A mode can be low because its atoms are heavy, so these shares needn't show which atom is held most loosely.", "A separate calculation of its harmonic spectrum, by frozen waves, found no imaginary mode at its own wavevectors."]}, "run_times": {"this_property": ["Drawing of randomly displaced supercells: 1 s on 4 vCPUs (AMD EPYC).", "r²SCAN single point, 74 runs: from 21 s (18 atoms, 18 k-points) to 52 s (24 atoms, 24 k-points) on 4 vCPUs (AMD EPYC), summing to 44 min.", "r²SCAN single point, 8 runs (30 atoms): from 15 s (16 k-points) to 25 s (30 k-points) on 16 vCPUs (AMD EPYC), summing to 2.7 min.", "r²SCAN DFPT permittivity and Born charges with their ground state (3 atoms, 7×7×7 k-mesh, further k-points of its own for the field's response): 18 s on 4 vCPUs (AMD EPYC).", "phono3py and FourPhonon, phonon Boltzmann transport with three-phonon scattering and randomly sampled four-phonon processes, after a fit of force constants to given forces (3 atoms, 4,913 three-phonon q-points): 92 s on 16 vCPUs (AMD EPYC).", "Together these used 4.1 vCPU-hours."]}}